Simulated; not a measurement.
{"formula": "Cs2PdSe8", "space_group": "I4_1/acd", "property": "the band gap in LAK, TASK, mTASK or HLE17, semilocal stand-ins for a hybrid", "method": {"name": "a meta-GGA made for gaps, starting from the crystal as relaxed in r²SCAN+rVV10", "program": "VASP 6.6.1", "settings": {"functional": "LAK"}, "run_in": "LAK", "in_general": "Each meta-GGA is self-consistent on the ground state's structure and magnetic order, without spin–orbit coupling. Against measured gaps, our mean signed errors for s–p semiconductors and for insulators over 4.5 eV were: TASK +0.1 and −0.5 eV, mTASK +0.4 and +0.5, LAK −0.2 and −2.4, HLE17 −0.3 and −1.7, and r²SCAN −0.6 and −2.5. All were low for oxides with empty d shells, and TASK averaged −0.7 in oxides and fluorides. VASP gives the levels, and our own scripts find the band edges. Any check in GPAW calls Libxc through a wrapper of our own for LAK and HLE17, and makes some of its PAW files afresh."}, "structure": {"origin_choice": 2, "cell": {"a": 15.015, "c": 12.819}, "sites": [["Cs", "16f", 0.1164, 0.3664, 0.125], ["Pd", "8a", 0, 0.25, 0.375], ["Se", "32g", 0.0295, 0.0902, 0.8856], ["Se", "32g", 0.0953, 0.0031, 0.343]], "relaxed_in": "r²SCAN+rVV10", "starting_structure": "a calculated one from the Materials Project"}, "values": {"band_gap_in_LAK_in_eV": 1.53, "excess_of_the_least_direct_gap_over_the_band_gap_in_LAK_in_eV": 0}, "notes_on_the_results": {"notes": ["Band gap in LAK, by VASP, on the structure that r²SCAN+rVV10 gave: 1.53 eV, direct, at a point near k = (1, 0, 0.07). Here k is in the reciprocal axes of the conventional cell.", "Band gap in r²SCAN+rVV10 itself, by our DFT code in the ground state: 1.37 eV, direct, at a point near k = (1, 0, 0.07)."]}, "run_times": {"this_calculation": ["VASP, LAK ground state and band-edge search (44 atoms, 2×2×2 k-mesh): 71 min on 16 vCPUs (AMD EPYC)."]}}